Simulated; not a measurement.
{"title": "On fluorinated α-Al₂O₃(0001), with 10.2 F per nm², one Al atom takes 1 CO", "sort": "ligand addition", "process": "A model of a step in thermal atomic layer etching. Materials and reagents are varied systematically, so this pair needn't be a known or workable etch.", "surface": "fluorinated α-Al₂O₃(0001), with 10.2 F per nm². The reacting atom is one of the top Al atoms, chosen for its bonds to F. As prepared it has 2 O and 2 F as neighbours, of which 1 F is terminal. But the starting surface here is a rebuilt form that a search found, 0.97 eV below the prepared one in r²SCAN+rVV10, in which the Al atom has moved 5.5 Å and has 3 F and 3 O as neighbours.", "notation": "Each energy is that of its equation's right side less the left, so it's negative where energy is released. What isn't in square brackets is a gas.", "series": [{"series": "On fluorides and fluorinated surfaces, a metal atom takes 1 CO", "what_changes": "the surface", "here": "fluorinated α-Al₂O₃(0001), with 10.2 F per nm²"}, {"series": "On surfaces of Al₂O₃ that end in a halide, a metal atom takes 1 CO", "what_changes": "the face or the site", "here": "fluorinated α-Al₂O₃(0001), with 10.2 F per nm²"}, {"series": "On fluorinated α-Al₂O₃(0001), with 10.2 F per nm², one Al atom takes 1 of a neutral base", "what_changes": "the ligand", "here": "CO"}, {"series": "On fluorinated α-Al₂O₃(0001), with 10.2 F per nm², one Al atom takes one CO after another", "what_changes": "their number", "here": 1}], "method": {"slab": "The slab was cut from the bulk crystal, with 4 Al–O₃–Al layers, of which the lowest is held. Some of the top layer's O were each exchanged for two F, at places that were sought with the learned potential PET-MAD and ranked in r²SCAN+rVV10. Its back has the same ending, which is held too. For this record DFT relaxed all but the 42 held atoms of the slab's 154 (Al₅₆O₇₀F₂₈), in a periodic cell of 12.58 by 12.58 Å at 120° (1.37 nm²) that is 30 Å high.", "dft": "Plane-wave PAW DFT in our DFT code, with a cutoff of 570 eV (around which the plane waves fade out), the Γ point alone, Gaussian smearing of 0.02 eV and a dipole correction. Each gas is one molecule in a box, at the same cutoff. Structures were converged on r²SCAN+rVV10's own forces, to 0.03 eV/Å unless a doubt says otherwise, by our optimiser, in which a learned potential only chooses the next point. Each energy is then a single point with a search for lower electronic states, magnetic ones included. The values in HSE06-D3(BJ), rev-vdW-DF2, RPBE and ωB97M-V are such single points on r²SCAN+rVV10's structures, and not those methods' own minima or saddles. RPBE has no dispersion term, so can put a state that dispersion binds, as it does a large adsorbed molecule, far too high.", "search": "Each changed surface was searched with the potential PET-MAD-S 1.6, learned from r²SCAN without spin, with D3(BJ) added, in 432 to 672 relaxations from random starts, short hot dynamics, ligands placed anew and hops of anions. Only forms in which every ligand is whole and bonded to the reacting atom, and no other metal atom has moved by over 1.6 Å, were counted. Those counts include a deeper search, from new starts and with more moves of anions, for the starting surface, the surface with 1 CO on its Al atom and the surface without its Al atom and 3 F. The prepared surface stays the start unless DFT puts another form over 0.1 eV lower. A further search began from a form of the state before that DFT had relaxed. The vacancy was also searched without the limit on moves, which found nothing over 0.1 eV below the given form. More starts were then made from these states' forms and their relatives' (with other ligands, or more or fewer, on this slab or a like one), and most were first relaxed and ranked with a second learned potential. Such a start led DFT to the given form of [the starting surface] and [the surface without its Al atom and 3 F]. This record's counts and times leave out that ranking, and the starts that weren't kept. Molecules' shapes and spins were searched with the learned potential OrbMol-v2. DFT relaxed the lowest one or few of each, and its own lowest is given. A lower form may exist."}, "known_errors": ["This sort of step hasn't been checked against measurements on surfaces.", "A search with twice the effort and another seed led DFT to a form of one of the changed surfaces over 0.1 eV lower in 11 of 46 repeated cases (by up to 1.33 eV). Those repeats were made without any deeper search. On halides, slabs with 1.5 to 2.1 times the atoms changed 12 cases' energies by 0.076 eV on average (2.1% of their mean size), and by at most 0.22. VASP, on the same structures and where it found the same total moments, changed 26 cases' energies by 0.035 eV on average (1.3% of their mean size), and by at most 0.18. A finer k-mesh changed 24 cases' energies by 0.007 eV on average (0.2% of their mean size), and by at most 0.08.", "With two or more ligands on the atom, one search alone can miss a far lower form. ", "Molecules and crystals passed our check of the changes between like cases, against measured or tabulated enthalpies, which include the vibrations that these energies lack. r²SCAN+rVV10's mean errors, with their shares of the enthalpies' mean size, were 0.17 eV (5%) for 19 sublimations of halides, 0.10 eV (9%) for 13 gaseous dimers and adducts, 0.31 eV (33%) for 9 gas reactions that each exchange two to four F for Cl (half of it from InF₃ alone) and 0.33 eV (35%) for 4 reactions that form gaseous acetylacetonates. In the first two groups its values mostly lie above the enthalpies. On r²SCAN+rVV10's structures the four shares were 4, 8, 50 and 52% in HSE06-D3(BJ); 11, 10, 39 and 46% in rev-vdW-DF2; 43, 42, 41 and 53% in RPBE; 4, 5, 35 and 24% in ωB97M-V.", "Energies are electronic ones, extrapolated to no smearing, with no zero-point, thermal or entropy terms and no spin–orbit coupling. They hold for this slab and coverage, and the slab's size wasn't varied for this case.", "These are differences between minima. No barrier was calculated, nor any decomposition of the ligands, and each gas is the one written molecule, though some would condense or form larger ones."], "values": [{"quantity": "energy to take up the last ligand", "definition": "[the starting surface] + CO → [the surface with 1 CO on its Al atom]", "eV": {"r²SCAN+rVV10": -0.63, "HSE06-D3(BJ)": -0.63, "rev-vdW-DF2": -0.59, "RPBE": -0.39, "ωB97M-V": -0.49}, "agreement": "The 4 methods with dispersion agree on the sign, and span 0.14 eV, or 22% of r²SCAN+rVV10's value. RPBE, without dispersion, has the same sign as r²SCAN+rVV10."}, {"quantity": "energy for the atom to leave with its ligands", "definition": "[the surface with 1 CO on its Al atom] → [the surface without its Al atom and 3 F] + AlF₃(CO)", "eV": {"r²SCAN+rVV10": 4.34, "HSE06-D3(BJ)": 4.23, "rev-vdW-DF2": 3.83, "RPBE": 2.74, "ωB97M-V": 4.17}, "agreement": "The 4 methods with dispersion agree on the sign, and span 0.51 eV, or 12% of r²SCAN+rVV10's value. RPBE, without dispersion, has the same sign as r²SCAN+rVV10."}, {"quantity": "energy for the atom to leave as its plain halide", "definition": "[the starting surface] → [the surface without its Al atom and 3 F] + AlF₃", "eV": {"r²SCAN+rVV10": 4.46, "HSE06-D3(BJ)": 4.29, "rev-vdW-DF2": 3.89, "RPBE": 2.86, "ωB97M-V": 4.3}, "agreement": "The 4 methods with dispersion agree on the sign, and span 0.57 eV, or 13% of r²SCAN+rVV10's value. RPBE, without dispersion, has the same sign as r²SCAN+rVV10."}, {"quantity": "energy of the whole removal from this site", "definition": "[the starting surface] + CO → [the surface without its Al atom and 3 F] + AlF₃(CO)", "eV": {"r²SCAN+rVV10": 3.71, "HSE06-D3(BJ)": 3.6, "rev-vdW-DF2": 3.25, "RPBE": 2.35, "ωB97M-V": 3.68}, "agreement": "The 4 methods with dispersion agree on the sign, and span 0.46 eV, or 12% of r²SCAN+rVV10's value. RPBE, without dispersion, has the same sign as r²SCAN+rVV10."}], "notes": ["With 1 CO, 1 of the surface's own F has gone to a new site, and that state's energy includes this, on which the methods can differ much."], "states": {"about": "All of these are r²SCAN+rVV10's, unless a key names another method. An atom's number is its place in the cell, and a bonded neighbour is any atom within about 1.3 times the sum of the covalent radii. A slab's gap and edges are those of the whole thin slab at its k-points, surface states and underside included, so they aren't the material's own. Where a molecule has no bound empty level, its LUMO is a state of its box. The dipole is the whole cell's, and is positive where its positive end is on top. Numbers differ from state to state. Positions are those of the reacting atom, its ligands and their bonded neighbours, or of the atoms around a vacancy, with the vacuum along +z.", "each": [{"state": "the starting surface", "formula": "Al₅₆O₇₀F₂₈", "other_starts_relaxed_by_dft_lie_higher_by_eV": [0.2, 0.27, 0.4, 0.97], "bonded_neighbours_Å": {"Al144": "F136 1.73, F149 1.85, F150 1.91, O127 1.89, O125 1.92, O121 1.93"}, "bonds_that_tie_it_to_the_surface_Å": {"Al144": [1.73, 1.85, 1.89, 1.91, 1.92, 1.93]}, "bader_charges_e": {"Al144": 2.62}, "gap_eV": {"r²SCAN+rVV10": 5.84, "HSE06-D3(BJ)": 6.89}, "band_edges_from_the_vacuum_eV": {"r²SCAN+rVV10": {"highest_filled": -8.89, "lowest_empty": -3.05}, "HSE06-D3(BJ)": {"highest_filled": -9.8, "lowest_empty": -2.9}}, "dipole_e_Å": 0.89, "positions_Å": "O121 10.51 3.51 14.92; O125 9.64 1.13 14.73; O127 12.09 1.51 14.76; F136 9.49 2.67 16.96; Al144 10.77 1.96 16.04; F149 10.54 0.27 16.77; F150 12.40 2.51 16.88"}, {"state": "the surface with 1 CO on its Al atom", "formula": "Al₅₆CO₇₁F₂₈", "other_starts_relaxed_by_dft_lie_higher_by_eV": [1.17, 1.5, 1.5, 1.5, 1.84], "bonded_neighbours_Å": {"Al144": "F136 1.76, F152 1.89, O127 1.84, O125 1.89, O121 1.92, C155 2.15"}, "bonds_that_tie_it_to_the_surface_Å": {"Al144": [1.76, 1.84, 1.89, 1.89, 1.92]}, "ligands'_bonds_to_metal_atoms_Å": ["CO: C155–Al144 2.15"], "rise_from_its_starting_place_Å": 0.0, "bader_charges_e": {"Al144": 2.6, "C155": 1.1, "sum over the ligands": 0.01}, "gap_eV": {"r²SCAN+rVV10": 4.31, "HSE06-D3(BJ)": 5.79}, "band_edges_from_the_vacuum_eV": {"r²SCAN+rVV10": {"highest_filled": -8.77, "lowest_empty": -4.46}, "HSE06-D3(BJ)": {"highest_filled": -9.67, "lowest_empty": -3.88}}, "dipole_e_Å": 1.06, "positions_Å": "O121 10.53 3.47 14.92; O125 9.66 1.12 14.69; O127 12.19 1.42 15.06; F136 9.29 2.56 16.85; Al144 10.72 1.92 16.03; F152 10.41 0.22 16.80; C155 11.73 2.85 17.69; O156 12.06 3.46 18.57"}, {"state": "CO", "formula": "CO", "bader_charges_e": {"C1": 1.21}}, {"state": "the surface without its Al atom and 3 F", "formula": "Al₅₅O₇₀F₂₅", "other_starts_relaxed_by_dft_lie_higher_by_eV": [0.55, 0.56, 0.66, 0.76, 0.76, 0.93], "bonded_neighbours_Å": {"O125": "Al143 1.69, Al119 1.81, Al106 1.92", "O127": "Al144 1.74, Al113 1.78, Al106 1.87", "O121": "Al141 1.74, Al117 1.78, Al106 1.86", "Al141": "F147 1.64, F134 1.88, O133 1.74, O121 1.74", "Al143": "O125 1.69, O120 1.70, O129 1.71", "F148": "Al144 1.64", "Al119": "O133 1.77, O125 1.81, O88 1.90, O101 1.94, O98 2.00, F136 1.81", "F136": "Al119 1.81, Al110 1.83"}, "gap_eV": {"r²SCAN+rVV10": 5.66, "HSE06-D3(BJ)": 6.65}, "dipole_e_Å": 0.97, "positions_Å": "Al119 8.04 1.61 13.92; O121 10.47 3.60 14.77; O125 9.54 1.13 14.81; O127 12.18 1.55 14.78; F136 6.96 0.37 14.67; Al141 8.96 3.99 15.53; Al143 9.84 -0.53 15.00; F148 13.44 2.67 17.14"}, {"state": "AlF₃(CO)", "formula": "AlCOF₃", "bonded_neighbours_Å": {"Al1": "F4 1.64, F3 1.64, F2 1.64, C5 2.17"}, "bader_charges_e": {"Al1": 2.6, "F2": -0.87, "F3": -0.87, "F4": -0.87, "C5": 1.14}, "homo_lumo_gap_eV": {"r²SCAN+rVV10": 5.67, "HSE06-D3(BJ)": 7.4}, "positions_Å": "Al1 7.98 8.49 7.44; F2 6.68 8.53 6.43; F3 8.18 9.72 8.51; F4 9.29 7.62 6.99; C5 7.17 7.04 8.84; O6 6.75 6.30 9.56"}, {"state": "AlF₃", "formula": "AlF₃", "bonded_neighbours_Å": {"Al1": "F4 1.63, F3 1.63, F2 1.63"}, "bader_charges_e": {"Al1": 2.6, "F4": -0.87}}]}, "run_times": ["r²SCAN+rVV10 relaxation in our DFT code, with the learned potential PET-MAD choosing the steps, 27 runs (150 to 156 atoms): 64 to 509 s each on 16 vCPUs (AMD EPYC, AMD EPYC 9755, Intel Xeon, Intel Xeon 6975P-C).", "r²SCAN+rVV10 single point in our DFT code, with a search for lower electronic states, 26 runs (150 to 156 atoms): 54 to 229 s each on 16 vCPUs (AMD EPYC, AMD EPYC 9755, Intel Xeon, Intel Xeon 6975P-C).", "search for low forms with the learned potential PET-MAD and D3(BJ), 9 runs (150 to 156 atoms): 781 to 7,473 s each on 16 vCPUs (AMD EPYC, Intel Xeon).", "search for low forms with the learned potential PET-MAD and D3(BJ), 2 runs (154 atoms): 2,964 to 3,187 s each on 32 vCPUs (AMD EPYC, Intel Xeon).", "rev-vdW-DF2 single point in our DFT code, with a search for lower electronic states, 4 runs (150 to 156 atoms): 77 to 110 s each on 16 vCPUs (AMD EPYC 9755, Intel Xeon).", "RPBE single point in our DFT code, with a search for lower electronic states, 4 runs (150 to 156 atoms): 32 to 79 s each on 16 vCPUs (AMD EPYC, AMD EPYC 9755).", "HSE06-D3(BJ) single point in our DFT code, with a search for lower electronic states, 4 runs (150 to 156 atoms): 13 to 21 s each on one H100.", "ωB97M-V single point in our DFT code, with a search for lower electronic states, 4 runs (150 to 156 atoms): 32 to 38 s each on one H100.", "search for a molecule's low forms with the learned potential OrbMol-v2, 3 runs (3 to 6 atoms): 7 to 21 s each on 8 vCPUs (AMD EPYC, Intel Xeon).", "r²SCAN+rVV10 relaxation of a molecule in our DFT code, with the learned potential OrbMol-v2 choosing the steps, 3 runs (2 to 6 atoms): 11 to 28 s each on 16 vCPUs (AMD EPYC).", "r²SCAN+rVV10 single point of a molecule in our DFT code, with a search for lower electronic states, 3 runs (2 to 6 atoms): 29 to 44 s each on 8 vCPUs (AMD EPYC).", "rev-vdW-DF2 single point of a molecule in our DFT code, with a search for lower electronic states, 3 runs (2 to 6 atoms): 18 to 33 s each on 8 vCPUs (AMD EPYC).", "RPBE single point of a molecule in our DFT code, with a search for lower electronic states, 3 runs (2 to 6 atoms): 10 to 19 s each on 8 vCPUs (AMD EPYC).", "HSE06-D3(BJ) single point of a molecule in our DFT code, with a search for lower electronic states, 3 runs (2 to 6 atoms): 18 to 38 s each on 8 vCPUs (AMD EPYC).", "ωB97M-V single point of a molecule in our DFT code, with a search for lower electronic states, 3 runs (2 to 6 atoms): 63 to 105 s each on 8 vCPUs (AMD EPYC)."]}